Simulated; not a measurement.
{"formula": "U3Pd20Si6", "space_group": "Fm-3m", "property": "electric field gradients and quadrupole couplings", "method": {"name": "r²SCAN", "program": "our DFT code", "known_error": "In our tests on 74 crystals, none a known magnet or with a U, 83 quadrupole couplings lay typically 10% from the measured ones, but small ones can be far off, and in four salts with nearly degenerate d orbitals Fe's Mössbauer splittings were mostly 1.6 to 3 times too large."}, "notes": ["The gradients are for atoms at rest. Vzz is the tensor's principal value of largest size. A coupling is the size of eQVzz/h, for the isotope's tabulated quadrupole moment Q (Stone, IAEA, INDC(NDS)-0833, 2021). A site's number counts its element's sites in the structure's order.", "Spin–orbit coupling is left out, which can move the gradients at and beside U. In our tests it moved some heavy elements' by next to nothing, and Bi's in Bi₂Se₃ by over half.", "The remaining notes are on the crystal's structure and ground state.", "A partly filled 5f shell has several states in r²SCAN, and a calculation can end in one that is up to 0.1 eV per atom above the lowest, with another gap and another ranking of the magnetic orders. In our tests, r²SCAN's volumes for metals with moments on uranium ran from 4% too small to 7% too large.", "Spin–orbit coupling, which is left out, splits the 5f bands of uranium, and DFT can miss strong correlation in them, so the real states at the Fermi level may be quite different.", "r²SCAN can give a metal moments that are too large, or that the real one lacks, and can choose the wrong order."], "caution": "Some of these results are doubtful; see the notes after them.", "structure": {"cell": {"a": 12.28}, "sites": [["U", "4a", 0, 0, 0], ["U", "8c", 0.25, 0.25, 0.25], ["Pd", "32f", 0.3843, 0.3843, 0.3843], ["Pd", "48h", 0, 0.173, 0.173], ["Si", "24e", 0.2674, 0, 0]], "relaxed_in": "r²SCAN", "starting_structure": "a measured one from the Crystallography Open Database"}, "values": {"sites": {"U1": {"Vzz_1e21_V_per_m2": null}, "U2": {"Vzz_1e21_V_per_m2": null}, "Pd1": {"Vzz_1e21_V_per_m2": 9.46, "asymmetry": 0.02, "Vzz_axis": "along ⟨111⟩", "isotope": "105Pd", "quadrupole_coupling_size_MHz": 151, "highest_NQR_line_MHz": 45.3}, "Pd2": {"Vzz_1e21_V_per_m2": -2.82, "asymmetry": 0.9, "isotope": "105Pd", "quadrupole_coupling_size_MHz": 45.0, "highest_NQR_line_MHz": 12.1}, "Si": {"Vzz_1e21_V_per_m2": 1.34, "asymmetry": 0.07}}}, "ground_state": {"method": "r²SCAN", "program": "our DFT code", "energy_above_hull_meV_per_atom": 0, "magnetic_order": "antiferromagnetic"}, "notes_on_the_results": {"notes": ["In 10²¹ V/m², Vzz comes out as −21.5 (asymmetry 0.00) at U1 and −5.4 (asymmetry 0.76) at U2. That isn't given as a value, since the f shell may be partly filled, and this calculation can't be relied on for which of its orbitals are filled.", "At Pd2, a coarser mesh of k-points changes the gradient by 18%.", "By Löwdin's projections, Pd1's d orbitals hold 9.27 electrons, and dxy + dx²−y² − (dxz + dyz)/2 − dz² is −0.04, with z along the axis of Vzz; Pd2's d orbitals hold 9.30 electrons, and dxy + dx²−y² − (dxz + dyz)/2 − dz² is −0.12, with z along the axis of Vzz. These counts move charge from anions to cations, so they compare only between sites with like neighbours, and to about 0.03 electron. A positive imbalance makes Vzz more positive, but uneven p orbitals, which aren't counted, often outweigh it.", "The gradient at Pd1 and Pd2 is what is left of large parts that cancel. In our repeats of gradients over 0.3 × 10²¹ V/m² that passed our other checks, our DFT code's and VASP's sizes differed by over a quarter at 3 of 36 sites of Pd and 12 of 55 of Pt.", "At Si, a coarser mesh of k-points may change the gradient by up to a quarter, or by 0.04 × 10²¹ V/m² where it is small.", "The gradients are those of the magnetic state, whose order, uneven filling of the orbitals or slight distortion can give a site a gradient or an asymmetry that the structure's symmetry forbids. Where it makes a site's atoms differ, the largest is given. Vzz runs from ±2.41 to 2.82 at Pd2 and from +1.24 to +1.34 at Si. An NQR line leaves out the hyperfine field of that order, which would split it.", "Where the asymmetry is near 1, Vzz's sign and axis say little.", "The remaining notes are on the crystal's structure and ground state.", "The ground state's moments on uranium are the spins alone, without the orbital moments that spin–orbit coupling brings. The real moments on uranium, and their order, may be quite different, and in many such metals they vanish.", "In its magnetic order, a distortion shifts atoms by up to 0.02 Å, which is averaged out in the structure that is given."]}, "run_times": {"this_property": ["Our DFT code, r²SCAN single point with electric field gradients, 2 runs (58 atoms, spin-polarised): 15 min (64 k-points) and 28 min (108 k-points) on 16 vCPUs (Intel Xeon).", "Our DFT code, r²SCAN single point (58 atoms, 96 k-points, spin-polarised): 9.9 min on 16 vCPUs (AMD EPYC).", "Together these used 14 vCPU-hours."]}}